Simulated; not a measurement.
{"formula": "CeOsGe3", "space_group": "I4mm", "property": "orbital make-up of the electronic states", "method": {"name": "r²SCAN, with Löwdin's projections of the states", "program": "our DFT code", "known_error": "In our tests on 61 crystals, our DFT code and VASP agreed within 0.05 eV on a centre and 1 point on a share nine times in ten, but another choice of orbitals often changes a share by 10 to 60% of itself, and typically moves a centre by 0.1 eV, or by 0.3 for an early metal's d and 0.7 for a metal's p."}, "notes": ["Our DFT code projects the states on free atoms' orbitals, made orthogonal by Löwdin's method, and our own script averages over energy, so counts and shares are approximate.", "A shell's centre is the mean energy of the middle 80% of its filled states, over all its element's atoms, and its marks are the means around their 10% and 90% points. Its count includes its share of the bonds, so a formally empty shell has one too.", "Energies are from the Fermi level, and states are counted down to −12 eV, or −17 for Ce 5d, Ge 4s and Ge 4p. A shell may have gaps between its marks, so its centre is a mean and needn't be a level. Weight in a distant band can pull a mark far out, and the centre too.", "Densities of states are of both spins, and are converged to about 5%, except beside narrow peaks and in dips. Those at the Fermi level are averaged over about 0.1 eV, so beside a steep edge they take in its tail.", "The rest of the states lies in shells that aren't named, such as most elements' outer s, or in no orbital, as between the atoms. Most metals' empty p shells aren't projected on, so their neighbours' counts and shares take in part of that weight.", "The d shell of Ce is wide enough to take in part of the neighbours' states, so its weight in the filled states and at the Fermi level can be too high.", "These states are calculated without spin–orbit coupling, which would split Ce 4f and Os 5d.", "The remaining notes are on the crystal's structure and ground state.", "r²SCAN leaves the 4f electron of trivalent Ce at the Fermi level, which can make an insulator a metal. A partly filled 4f shell has several states in r²SCAN, and a calculation can end in one that is up to 0.1 eV per atom above the lowest.", "r²SCAN can give a metal moments that are too large, or that the real one lacks, and can choose the wrong order."], "values": {"filled_shells": {"Ce 5d": {"electrons_per_atom": 2.1, "centre_eV": -2.88, "lower_mark_eV": -8.8, "upper_mark_eV": -0.6}, "Ce 4f": {"electrons_per_atom": 1.2, "centre_eV": -0.4, "lower_mark_eV": -1.7, "upper_mark_eV": -0.1}, "Os 5d": {"electrons_per_atom": 7.2, "centre_eV": -2.69, "lower_mark_eV": -5.4, "upper_mark_eV": -0.9}, "Ge 4s": {"electrons_per_atom": 1.4, "centre_eV": -8.65, "lower_mark_eV": -11.2, "upper_mark_eV": -3.7}, "Ge 4p": {"electrons_per_atom": 2.6, "centre_eV": -3.38, "lower_mark_eV": -7.7, "upper_mark_eV": -1.0}}, "states_at_the_fermi_level_per_eV_per_atom": 0.56, "mean_states_per_eV_per_atom_in_ranges_from_the_fermi_level": {"−1.5 to 0 eV": 0.66, "−0.3 to 0 eV": 0.8, "0 to 0.3 eV": 0.43, "0 to 1.5 eV": 1.25}, "shares_at_the_fermi_level_percent": {"Ce 4f": 38, "Ge 4p": 23, "Os 5d": 20, "Ce 5d": 9, "Ge 4s": 5, "the rest": 4}, "states_at_the_fermi_level_per_eV_per_atom_of_its_element": {"Ce 5d": 0.26, "Ce 4f": 1.05, "Os 5d": 0.57, "Ge 4s": 0.05, "Ge 4p": 0.22}}, "structure": {"cell": {"a": 4.41, "c": 10.154}, "sites": [["Ce", "2a", 0, 0, 0], ["Os", "2a", 0, 0, 0.3376], ["Ge", "2a", 0, 0, 0.5703], ["Ge", "4b", 0, 0.5, 0.2356]], "relaxed_in": "r²SCAN", "starting_structure": "a calculated one, made by putting other elements into a structure from the Materials Project or the Crystallography Open Database and relaxing it with the learned potential PET-OMat"}, "ground_state": {"method": "r²SCAN", "program": "our DFT code", "energy_above_hull_meV_per_atom": 0, "magnetic_order": "antiferromagnetic"}, "notes_on_the_results": {"notes": ["Within 1.5 eV of the Fermi level the density of states, per eV and atom and averaged over about 0.1 eV, is highest (4.87) at the upper end of that range. Within 1.5 eV of the Fermi level it is lowest (0.31) at +0.45 eV."]}, "run_times": {"this_property": ["Our DFT code, r²SCAN single point with density of states (10 atoms, 9×9×9 k-mesh, 16×16×16 k-mesh for the density of states, spin-polarised): 15 min on 16 vCPUs (Intel Xeon)."]}}